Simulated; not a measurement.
{"series": "Responses to fields and strains: Fluorite oxides with 2 C on anion sites and 2 anion vacancies, in a cell of 32 formula units, stress-free", "what_changes": "the host", "about": "These values are gathered from the members' own records, and the series may have further members that aren't given here. A pair of members is compared in the methods that have both. The methods disagree on it if two put it in opposite orders, each by more than any stated margin, and it's otherwise too close to tell if one is within that margin. Signs are counted likewise. A percentage is null where the mean size is within the margin. Agreement between methods doesn't show that they're right.", "quantities": [{"quantity": "the polar phase's mean static permittivity", "methods_and_checks": ["DFT, for one domain at 0 K, from structures that the learned potential PET-MAD proposed. Each functional has its own relaxations. Against measurements, the static permittivity of stress-free cells in r²SCAN+rVV10 had errors of −31 to +145% (8 values) in HfO2 and its alloys and −11 to +27% (6 values) in ZrO2 and its alloys."], "members": [{"member": "Hf0.5Zr0.5O2", "r²SCAN+rVV10": 24.4, "r²SCAN": 25.0, "PBEsol": 25.7, "LDA": 24.6, "HSE06": 24.0}, {"member": "HfO2", "r²SCAN+rVV10": 22.5, "r²SCAN": 23.2, "PBEsol": 24.0, "LDA": 22.9, "HSE06": 22.3}, {"member": "ZrO2", "r²SCAN+rVV10": 27.0, "r²SCAN": 27.5, "PBEsol": 28.2, "LDA": 27.1, "HSE06": 26.4}], "agreement": {"margin": 0.3, "all methods": {"on_each_member's_sign": {"agree": 3, "disagree": 0}, "on_each_pair's_order": {"agree": 3, "disagree": 0}}, "r²SCAN against r²SCAN+rVV10": {"on_each_member's_sign": {"agree": 3, "disagree": 0}, "on_each_pair's_order": {"agree": 3, "disagree": 0}, "mean_difference": 0.6, "mean_absolute_difference_as_percent_of_the_mean_size": 2.4, "mean_absolute_difference_in_changes_between_members_as_percent_of_their_mean_size": 4.4}, "PBEsol against r²SCAN+rVV10": {"on_each_member's_sign": {"agree": 3, "disagree": 0}, "on_each_pair's_order": {"agree": 3, "disagree": 0}, "mean_difference": 1.33, "mean_absolute_difference_as_percent_of_the_mean_size": 5.4, "mean_absolute_difference_in_changes_between_members_as_percent_of_their_mean_size": 6.7}, "LDA against r²SCAN+rVV10": {"on_each_member's_sign": {"agree": 3, "disagree": 0}, "on_each_pair's_order": {"agree": 3, "disagree": 0}, "mean_difference": 0.233, "mean_absolute_difference_as_percent_of_the_mean_size": 0.9, "mean_absolute_difference_in_changes_between_members_as_percent_of_their_mean_size": 6.7}, "HSE06 against r²SCAN+rVV10": {"on_each_member's_sign": {"agree": 3, "disagree": 0}, "on_each_pair's_order": {"agree": 3, "disagree": 0}, "mean_difference": -0.4, "mean_absolute_difference_as_percent_of_the_mean_size": 1.6, "mean_absolute_difference_in_changes_between_members_as_percent_of_their_mean_size": 8.9}}}, {"quantity": "the polar phase's e33, in C/m²", "methods_and_checks": ["DFT, for one domain at 0 K, from structures that the learned potential PET-MAD proposed. Each functional has its own relaxations. Signs are for an axis along the polarisation, as counted from the fluorite structure. This quantity wasn't checked against measurements in HfO2 or ZrO2."], "members": [{"member": "Hf0.5Zr0.5O2", "r²SCAN": -0.7, "PBEsol": -0.77, "LDA": -0.87, "HSE06": -0.68}, {"member": "HfO2", "r²SCAN": -1.13, "PBEsol": -1.25, "LDA": -1.43, "HSE06": -1.14}, {"member": "ZrO2", "r²SCAN": -0.69, "PBEsol": -0.78, "LDA": -0.88, "HSE06": -0.64}]}, {"quantity": "the polar phase's d33 with its plane clamped, in pm/V", "methods_and_checks": ["DFT, for one domain at 0 K, from structures that the learned potential PET-MAD proposed. Each functional has its own relaxations. Signs are for an axis along the polarisation, as counted from the fluorite structure. This quantity wasn't checked against measurements in HfO2 or ZrO2."], "members": [{"member": "Hf0.5Zr0.5O2", "r²SCAN": -1.68, "PBEsol": -1.94, "LDA": -2.08, "HSE06": -1.6}, {"member": "HfO2", "r²SCAN": -2.77, "PBEsol": -3.28, "LDA": -3.62, "HSE06": -2.75}, {"member": "ZrO2", "r²SCAN": -1.71, "PBEsol": -2.01, "LDA": -2.1, "HSE06": -1.52}]}, {"quantity": "the tetragonal phase's mean static permittivity", "methods_and_checks": ["DFT, for one domain at 0 K, from structures that the learned potential PET-MAD proposed. Each functional has its own relaxations. Against measurements, the static permittivity of stress-free cells in r²SCAN+rVV10 had errors of −31 to +145% (8 values) in HfO2 and its alloys and −11 to +27% (6 values) in ZrO2 and its alloys."], "members": [{"member": "Hf0.5Zr0.5O2", "note": "In r²SCAN and HSE06 the tetragonal cell has distorted with the cell's own period, and only 67 to 79% of the Hf and Zr that could have eight bonds keep them. That can halve its permittivity. The other methods are in a less distorted form.", "r²SCAN+rVV10": 42.1, "r²SCAN": 45.7, "PBEsol": 45.3, "LDA": 39.1, "HSE06": 42.1}, {"member": "HfO2", "note": "In every method the tetragonal cell has distorted with the cell's own period, and only 50 to 54% of the Hf and Zr that could have eight bonds keep them. That can halve its permittivity.", "r²SCAN+rVV10": 37.7, "r²SCAN": 38.6, "PBEsol": 44.2, "LDA": 55.4, "HSE06": 40.9}, {"member": "ZrO2", "r²SCAN+rVV10": 40.9, "r²SCAN": 45.7, "PBEsol": 44.2, "LDA": 37.1, "HSE06": 43.3}], "agreement": {"margin": 0.4, "all methods": {"on_each_member's_sign": {"agree": 3, "disagree": 0}, "on_each_pair's_order": {"agree": 0, "disagree": 3}}, "r²SCAN against r²SCAN+rVV10": {"on_each_member's_sign": {"agree": 3, "disagree": 0}, "on_each_pair's_order": {"agree": 2, "disagree": 0, "too_close_to_tell": 1}, "mean_difference": 3.1, "mean_absolute_difference_as_percent_of_the_mean_size": 7.7, "mean_absolute_difference_in_changes_between_members_as_percent_of_their_mean_size": 88.6}, "PBEsol against r²SCAN+rVV10": {"on_each_member's_sign": {"agree": 3, "disagree": 0}, "on_each_pair's_order": {"agree": 2, "disagree": 0, "too_close_to_tell": 1}, "mean_difference": 4.33, "mean_absolute_difference_as_percent_of_the_mean_size": 10.8, "mean_absolute_difference_in_changes_between_members_as_percent_of_their_mean_size": 75.0}, "LDA against r²SCAN+rVV10": {"on_each_member's_sign": {"agree": 3, "disagree": 0}, "on_each_pair's_order": {"agree": 1, "disagree": 2}, "mean_difference": 3.63, "mean_absolute_difference_as_percent_of_the_mean_size": 20.3, "mean_absolute_difference_in_changes_between_members_as_percent_of_their_mean_size": 488.6}, "HSE06 against r²SCAN+rVV10": {"on_each_member's_sign": {"agree": 3, "disagree": 0}, "on_each_pair's_order": {"agree": 2, "disagree": 1}, "mean_difference": 1.87, "mean_absolute_difference_as_percent_of_the_mean_size": 4.6, "mean_absolute_difference_in_changes_between_members_as_percent_of_their_mean_size": 72.7}}}, {"quantity": "the monoclinic phase's mean static permittivity", "methods_and_checks": ["DFT, for one domain at 0 K, from structures that the learned potential PET-MAD proposed. Each functional has its own relaxations. Against measurements, the static permittivity of stress-free cells in r²SCAN+rVV10 had errors of −31 to +145% (8 values) in HfO2 and its alloys and −11 to +27% (6 values) in ZrO2 and its alloys."], "members": [{"member": "Hf0.5Zr0.5O2", "r²SCAN+rVV10": 18.5, "r²SCAN": 18.9, "PBEsol": 19.4, "LDA": 18.4, "HSE06": 18.2}, {"member": "HfO2", "r²SCAN+rVV10": 17.2, "r²SCAN": 17.6, "PBEsol": 18.1, "LDA": 17.3, "HSE06": 16.9}, {"member": "ZrO2", "r²SCAN+rVV10": 19.7, "r²SCAN": 20.1, "PBEsol": 20.6, "LDA": 19.4, "HSE06": 19.3}], "agreement": {"margin": 0.2, "all methods": {"on_each_member's_sign": {"agree": 3, "disagree": 0}, "on_each_pair's_order": {"agree": 3, "disagree": 0}}, "r²SCAN against r²SCAN+rVV10": {"on_each_member's_sign": {"agree": 3, "disagree": 0}, "on_each_pair's_order": {"agree": 3, "disagree": 0}, "mean_difference": 0.4, "mean_absolute_difference_as_percent_of_the_mean_size": 2.2, "mean_absolute_difference_in_changes_between_members_as_percent_of_their_mean_size": 0.0}, "PBEsol against r²SCAN+rVV10": {"on_each_member's_sign": {"agree": 3, "disagree": 0}, "on_each_pair's_order": {"agree": 3, "disagree": 0}, "mean_difference": 0.9, "mean_absolute_difference_as_percent_of_the_mean_size": 4.9, "mean_absolute_difference_in_changes_between_members_as_percent_of_their_mean_size": 0.0}, "LDA against r²SCAN+rVV10": {"on_each_member's_sign": {"agree": 3, "disagree": 0}, "on_each_pair's_order": {"agree": 3, "disagree": 0}, "mean_difference": -0.1, "mean_absolute_difference_as_percent_of_the_mean_size": 0.9, "mean_absolute_difference_in_changes_between_members_as_percent_of_their_mean_size": 16.0}, "HSE06 against r²SCAN+rVV10": {"on_each_member's_sign": {"agree": 3, "disagree": 0}, "on_each_pair's_order": {"agree": 3, "disagree": 0}, "mean_difference": -0.333, "mean_absolute_difference_as_percent_of_the_mean_size": 1.8, "mean_absolute_difference_in_changes_between_members_as_percent_of_their_mean_size": 4.0}}}]}